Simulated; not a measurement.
{"formula": "K2SbBr5", "space_group": "C2", "property": "effective masses", "method": {"name": "r²SCAN+rVV10 without spin–orbit coupling or phonons, as the bare bands' conductivity masses, averaged over each edge's carriers at 300 K", "program": "The DFT code and BoltzTraP2 26.3.1", "known_error": "In our tests against HSE06 with spin–orbit coupling, r²SCAN's mean masses were 8% off for the electrons of 12 semiconductors and 13% off for the holes of nine, which were mostly too light."}, "notes": ["A carrier's mass is the harmonic mean over directions.", "The distance to the next band is the least at one k-point, among the states within 0.1 eV of the edge.", "Spin–orbit coupling on its heavy atoms can change the masses markedly.", "Values are capped at 50 mₑ. A heavier mass is only rough, and the interpolation's noise can make it far too light.", "Coordinates of k are in the reciprocal axes of the conventional cell.", "The remaining notes are on the crystal's structure and ground state.", "The gap of a halide in r²SCAN+rVV10 is typically 25 to 35% too narrow, by our tests."], "values": {"electron_mass_mₑ": 0.45, "electron_masses_by_direction_mₑ": {"along b": 0.15, "along c": 19, "normal to the bc plane": "over 50"}, "electron_density_of_states_mass_mₑ": 3.8, "effective_density_of_conduction_states_at_300_K_per_cm3": 1.8e+20, "conduction_bottom_at": "near k = (0.12, 0.5, −0.04)", "distance_to_the_next_conduction_band_eV": 1.59, "hole_mass_mₑ": 1.5, "hole_masses_by_direction_mₑ": {"along b": 0.88, "along c": 1.2, "normal to the bc plane": 48}, "hole_density_of_states_mass_mₑ": 3.3, "effective_density_of_valence_states_at_300_K_per_cm3": 1.5e+20, "valence_top_at": "zone-boundary point k = (0.5, 0.5, −0.5)", "distance_to_the_next_valence_band_eV": 0.72}, "structure": {"cell": {"a": 13.383, "b": 6.072, "c": 9.346, "beta": 121.99}, "sites": [["K", "4c", 0.209, 0, 0.7386], ["Sb", "2a", 0, 0.0012, 0], ["Br", "2a", 0, 0.4321, 0], ["Br", "4c", 0.056, 0.9988, 0.3313], ["Br", "4c", 0.2409, 0.0011, 0.1235]], "relaxed_in": "r²SCAN+rVV10", "starting_structure": "a calculated one from the Alexandria database"}, "ground_state": {"method": "r²SCAN+rVV10", "program": "dft", "energy_above_hull_meV_per_atom": 69, "magnetic_order": "none"}, "notes_on_the_results": {"notes": ["Electrons, whose edge lies at a point near k = (0.12, 0.5, −0.04): 0.15 mₑ along b, 19.1 along c and 380 normal to the bc plane, with a harmonic mean of 0.45. Their density-of-states mass, with all bands and valleys, is 3.78 mₑ. At the edge's own wavevector, the next band lies 1.83 eV higher. Among the states within 0.1 eV of the edge, that vertical distance falls to about 1.59 eV."]}, "run_times": {"this_property": ["r²SCAN+rVV10 single point with band energies, 6 runs (8 atoms, 30 k-points): from 9 s (bands at 55 k-points) to 30 s (bands at 228 k-points) on 16 vCPUs (Intel Xeon), summing to 2.2 min.", "r²SCAN+rVV10 single point with band energies (8 atoms, 30 k-points, bands at 1 k-point): 14 s on 4 vCPUs (Intel Xeon).", "BoltzTraP2, band interpolation and Boltzmann transport (8 atoms, 2 bands, 703 irreducible k-points): 37 s on 4 vCPUs (Intel Xeon).", "Together these used 38 vCPU-minutes."]}}